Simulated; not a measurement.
{"formula": "Y5Ir2", "space_group": "C2/c", "property": "pair of antisites", "of": {"defect": "Ir and Y on each other's sites", "charge": 0}, "method": {"name": "r²SCAN supercell, relaxed in a fixed cell", "program": "dft", "known_error": "It wasn't checked against measurement; in our tests larger cells changed it by up to 0.52 eV, and may change it by more where the two atoms aren't neighbours or leave their sites."}, "notes": ["Two nearby atoms of unlike elements, from among Ir and Y, were exchanged in a supercell of 56 atoms that repeats every 9.7 Å, and all atoms were relaxed in the fixed cell.", "An element's sites are numbered in the order in which the structure lists them.", "The values leave out spin–orbit coupling."], "structure": {"cell": {"a": 15.762, "b": 6.543, "c": 7.217, "beta": 96.72}, "sites": [["Y", "4e", 0, 0.0694, 0.25], ["Y", "8f", 0.092, 0.3832, 0.9158], ["Y", "8f", 0.2192, 0.0652, 0.3204], ["Ir", "8f", 0.1094, 0.2179, 0.5738]], "relaxed_in": "r²SCAN", "starting_structure": "a calculated one from the Materials Project"}, "values": {"energy_to_exchange_two_nearby_atoms_eV": 4.68}, "ground_state": {"method": "r²SCAN", "program": "dft", "energy_above_hull_meV_per_atom": 0, "magnetic_order": "none"}, "notes_on_the_results": {"notes": ["The cheapest pair that stays exchanged is Ir–Y3 (4.73 Å), whose exchange takes 4.68 eV.", "The mean distance to the atoms that were nearest to each site goes from 2.88 to 3.25 Å with Y on Ir's site (6 Y, which end at 3.07 to 3.47 Å) and from 2.96 to 3.35 Å with Ir on Y3's site (3 Ir, which end at 2.94 to 3.90 Å). Those atoms are each site's nearest before the swap, and needn't be so afterwards. The distances that shorten by 0.4 Å or more, to under 3.6 Å, are 2 Ir–Y from 3.59 to 2.79 Å, 1 Ir–Y from 3.71 to 2.79 Å, 1 Ir–Y from 3.55 to 2.93 Å, 1 Ir–Y from 3.66 to 2.96 Å, 1 Y–Y from 3.92 to 3.41 Å, 2 Y–Y from 4.22 to 3.52 Å and 3 more, which may include new bonds. In all, 4 Y and 1 Ir move by 0.7 to 1.2 Å.", "A learned potential (PET-OMat) gave DFT its first guesses, and looked for other minima only for other pairs. Also relaxed: Ir–Y2 (3.36 Å), 0.40 eV higher. That comparison is only on the relaxation's coarser k-points. Ir–Y3 (2.98 Å), Ir–Y2 (2.85 Å), Ir–Y3 (3.07 Å), Ir–Y3 (2.84 Å), Ir–Y1 (2.94 Å), Ir–Y2 (2.74 Å), Ir–Y1 (2.90 Å) and Ir–Y1 (5.45 Å) don't count, since on relaxing one of the two atoms goes back to its own site, or to another site of its element, or a like atom takes the site that it left. But the exchange of Ir–Y3 (2.98 Å) then leaves another defect, with an atom of Ir 3.6 Å from the nearest Ir site. That takes only about 1.5 eV, on the relaxation's k-points and with no further check, so the crystal may disorder more easily than its swap suggests. Further pairs were relaxed only with that potential, which can't rule out Ir–Y1 (5.18 Å), Ir–Y3 (5.37 Å) and Ir–Y3 (5.24 Å)."]}, "run_times": {"this_property": ["The learned potential PET-OMat, relaxations of a supercell with an antisite pair, 2 runs (56 atoms): 42 s (7 defect positions) and 72 s (6 defect positions) on 16 vCPUs (AMD EPYC).", "r²SCAN relaxation in a fixed cell, 15 runs (56 atoms, 12 k-points): from 91 s (7 steps) to 5.8 min (spin-polarised, 4 steps) on 16 vCPUs (AMD EPYC), summing to 51 min.", "r²SCAN single point, 22 runs: from 29 s (14 atoms, 384 k-points) to 5.5 min (56 atoms, 12 k-points, spin-polarised) on 16 vCPUs (AMD EPYC), summing to 85 min.", "r²SCAN single point (14 atoms, 48 k-points): 31 s on 4 vCPUs (AMD EPYC).", "Together these used 37 vCPU-hours.", "Its runs, timed or not, include those on the perfect crystal."]}}